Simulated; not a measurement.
{"formula": "BaAgAs", "space_group": "P6_3/mmc", "property": "point defect", "of": {"defect": "interstitial As"}, "method": {"name": "HSE06 supercell at one k-point, with the atoms held where r²SCAN+rVV10 left them after a search in PBEsol, and corrected for its size", "program": "VASP 6.6.1, with our DFT code for the band gap and the permittivities, and pydefect 0.10.1 for the correction"}, "notes": ["Charges from −1 to −3 were calculated, in a supercell of 48 atoms whose images lie 12.0 Å apart. There, at one mean-value k-point, away from Γ, VASP relaxed nine defect structures with PBEsol, and then, with r²SCAN+rVV10, the best at each charge that the defect held. A relaxation stops, often at its first step in the second functional, once it is predicted to gain under 4 meV more in the first or 8 meV in the second, and that gain is counted. One that runs out of steps may have up to 50 meV left. The size correction (after Kumagai and Oba) uses a static permittivity of 20 to 22 by axis, from our DFT code's perturbation theory with r²SCAN. That functional gives this crystal a direct gap of only 0.41 eV, so the permittivity is a rough one, from a coarse k-mesh that avoids the points of high symmetry.", "Only its likeliest places were calculated, so a lower one may have been missed. Only the nearest neighbours are listed, so longer bonds may be left out.", "A shallow level's depth isn't the hybrid's own, since the model takes its mass and permittivity from the study in r²SCAN."], "caution": "Some of these results are doubtful; see the notes after them.", "values": {"host_band_gap_eV": 0.69, "stable_charges": [0, -1], "further_charges_may_be_stable": true, "transition_levels": [{"charges": "0/-1", "above_valence_band_eV": 0.0, "below_conduction_band_eV": 0.69, "kind": "shallow acceptor"}]}, "structure": {"cell": {"a": 4.607, "c": 8.91}, "sites": [["Ba", "2a", 0, 0, 0], ["Ag", "2c", "1/3", "2/3", 0.25], ["As", "2d", "1/3", "2/3", 0.75]], "relaxed_in": "r²SCAN+rVV10", "starting_structure": "a measured one from the Crystallography Open Database"}, "ground_state": {"method": "r²SCAN+rVV10", "program": "our DFT code", "energy_above_hull_meV_per_atom": 0, "magnetic_order": "none"}, "notes_on_the_results": {"notes": ["VASP then ran HSE06 on two of the defect's structures and on the perfect cell, with the atoms held. Those are the states that were stable in r²SCAN or might become so, and the hybrid hasn't tested any other charge. The valence-band top is the perfect cell's highest level, moved by r²SCAN's step from its k-point to the true top, and the gap of 0.7 eV is HSE06's by our DFT code.", "As the Fermi level rises through the gap, the defect's charge goes from 0 to −1. (0/−1) is shallow: no supercell had that charge, and a hydrogen-like model with a calculated band mass of 0.18 free-electron masses binds it by under 0.01 eV. No positive state was found to be stable in the gap.", "Counting from the valence-band top, the study from r²SCAN+rVV10's energies, in the same gap, has (0/−1) shallow, under 0.01 eV from the valence-band top by a hydrogen-like model.", "At a charge of −1, it has 1 As at 2.49 Å, 3 Ag at 2.71 to 2.80 Å and 1 Ba at 3.03 Å, and one As atom has moved 1.3 Å away from it.", "No run was made at a charge of 0, so a deeper state there isn't ruled out. No run was made at a positive charge, since the search stops where PBEsol shows no level of the defect's own for more holes, so such a state isn't ruled out.", "The remaining notes are on the crystal's structure and ground state.", "In r²SCAN+rVV10, a gap as narrow as this crystal's is often half the real one, or less."], "on_the_method": {"known_error": "This sort of defect wasn't checked systematically, but donors' levels deeper than 0.1 eV were 0.3 eV from measured ones on average, and anion vacancies' 0.5 eV."}}, "run_times": {"this_property": ["Our DFT code, r²SCAN single point, 2 runs (6 atoms): 6 s (75 k-points) and 8 s (320 k-points) on 4 vCPUs (AMD EPYC).", "Our DFT code, r²SCAN single point with band energies, 2 runs (6 atoms, 196 k-points): 8 s (bands at 3 k-points) and 19 s (bands at 76 k-points) on 4 vCPUs (AMD EPYC).", "Our DFT code, HSE06 single point (6 atoms, 108 k-points): 23 s on 16 vCPUs (Intel Xeon).", "Our DFT code, r²SCAN single point with band energies (6 atoms, 196 k-points, bands at 4 k-points): 10 s on 4 vCPUs (Intel Xeon).", "Our DFT code, r²SCAN DFPT permittivity and Born charges with their ground state (6 atoms, 75 k-points): 5.0 min on 4 vCPUs (Intel Xeon).", "Our DFT code, r²SCAN DFPT Γ-point phonons with their ground state (6 atoms, 75 k-points): 16 min on 4 vCPUs (Intel Xeon).", "pydefect, finite-size charge corrections, 14 runs: 2 to 3 s each on 4 vCPUs, summing to 30 s.", "Its runs, timed or not, include those on the perfect crystal, and the semilocal search for the defect's structures."]}}